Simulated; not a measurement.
{"formula": "Tb", "space_group": "P6_3/mmc", "property": "magnetic moments under pressure", "method": {"name": "r²SCAN, from cells of slightly less and more volume with the shape and atoms relaxed, at 0 K", "program": "our DFT code", "known_error": "In our tests of r²SCAN on three strongly magnetic metals, the net moment's fall with pressure was within 12% of the measured one in two of them, but three times too small in YFe₂, and in 29 crystals whose d ln m/d ln V was 1 or more, another meta-GGA found no magnetic order in half, and typically differed by a factor of two in the rest; none of those tests used our PAW files with 4f in the core."}, "notes": ["The remaining notes are on the crystal's structure and ground state.", "Tb is calculated as trivalent, with its 4f electrons held in the core, so their moment and levels are left out. Its PAW file is pslibrary's, regenerated with an added f projector that was set by agreement with VASP.", "r²SCAN can give a metal moments that are too large, or that the real one lacks, and can choose the wrong order."], "caution": "The crystal's structure or ground state is in some doubt; see the notes after the results.", "values": {"log_moment_slope_with_log_volume": 1.52, "hydrostatic_bulk_modulus_GPa": 38.5}, "measured": ["Measured on Tb (α, hcp, P63/mmc): bulk modulus 39.9 GPa (isothermal).", "Measured on Tb (α, close-packed hexagonal, P63/mmc): bulk modulus 38.7 GPa (300 K).", "Measured on Tb (alpha, hcp, P63/mmc): bulk modulus 38.9 GPa (300 K)."], "structure": {"cell": {"a": 3.59, "c": 17.384}, "sites": [["Tb", "2b", 0, 0, 0.25], ["Tb", "4f", "1/3", "2/3", 0.0839]], "relaxed_in": "r²SCAN", "starting_structure": "a calculated one from the Materials Project"}, "ground_state": {"method": "r²SCAN", "program": "our DFT code", "energy_above_hull_meV_per_atom": 0, "magnetic_order_without_4f_moments": "antiferromagnetic"}, "notes_on_the_results": {"notes": ["With 2% less and more volume (steps of 0.02 in ln V), and the shape and atoms relaxed, in the same magnetic order, the pressure changes by +0.79 and −0.75 GPa, which is a bulk modulus of 38.5 GPa. Each 1% of volume changes a by 0.32% and c by 0.35%.", "The integral of the spin density's size, which is 0.53 μB per atom, changes by −3.17% when squeezed and by +2.93% when stretched, so d ln m/d ln V is 1.52.", "The remaining notes are on the crystal's structure and ground state.", "In its magnetic order, a distortion shifts atoms by up to 0.01 Å, which is averaged out in the structure that is given."]}, "run_times": {"this_property": ["Our DFT code, r²SCAN relaxation in a fixed cell, 5 runs (12 atoms, 392 k-points, spin-polarised): from 40 s (1 step) to 68 s (3 steps) on 16 vCPUs (AMD EPYC), summing to 4.3 min."]}}